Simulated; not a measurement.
{"formula": "ScCoSb", "space_group": "P-62m", "property": "magnetocrystalline anisotropy and orbital moments", "method": {"name": "r²SCAN with spin–orbit coupling, in the projected form, by second variation, summed by tetrahedra, without the spins' canting", "program": "dft", "known_error": "On 20 ferromagnetic metals in our tests, given their measured structures and orders, it had the measured easy direction for 16 and the anisotropy constant within a factor of two for 10, but another order can reverse its sign. r²SCAN has no unique form for spins that can tilt. On 60 random magnets with small cells, in the DFT code but with smearing, older PAW data and coarser k-meshes, the spin–orbit part in its multicollinear form, which we trust less, differed from the projected form's by a median of 21%, and had the other sign for 6."}, "notes": ["The anisotropy is for 0 K, and includes the dipolar energy. We haven't tested the orbital moments against measurements.", "The remaining notes are on the crystal's structure and ground state.", "r²SCAN puts the magnetic metals Cr, Fe and Co too low in energy beside many of their compounds, so one that has been made can seem unstable, most of all where that element is among its competing phases.", "r²SCAN can give a metal moments that are too large, or that the real one lacks, and can choose the wrong order."], "caution": "The crystal's structure or ground state is in some doubt; see the notes after the results.", "structure": {"cell": {"a": 6.783, "c": 4.049}, "sites": [["Sc", "3f", 0.4204, 0, 0], ["Co", "3g", 0.7577, 0, 0.5], ["Sb", "1a", 0, 0, 0], ["Sb", "2d", "1/3", "2/3", 0.5]], "relaxed_in": "r²SCAN", "starting_structure": "a guess, made by putting other elements into a structure that a learned potential had relaxed, and scaling its cell"}, "values": {"anisotropy_constant_MJ_per_m3": -0.35, "anisotropy_energy_meV_per_magnetic_atom": -0.12, "easy_plane_at_right_angles_to": "c", "direction_is_clear_of_the_k_point_error": true, "orbital_moments_μB": {"spins along c": {"Co": 0.061}, "spins along a": {"Co": 0.065}}}, "ground_state": {"method": "r²SCAN", "program": "dft", "energy_above_hull_meV_per_atom": 149, "magnetic_order": "antiferromagnetic"}, "notes_on_the_results": {"notes": ["In the calculated order, spins are parallel out to 2.85 Å, and opposed in all of the Co–Co pairs at 4.05 Å and in none at 4.55 Å. The real crystal's pattern can be another.", "Spin–orbit coupling is added to the collinear state by second variation. In r²SCAN the spin moments within atomic spheres are Co ±1.32 μB.", "The spins lie in the plane at right angles to c. Along c they cost 0.116 meV per magnetic atom more, so K = −0.347 MJ/m³, to within about 0.016 from the k-points and how they are summed.", "In meV per magnetic atom, the energy along a less that along c is made of −0.115 from spin–orbit coupling in second variation with smearing, +0.010 from removing the smearing and −0.012 from the dipolar fields between the atoms (without a sample's shape). Half the change in each element's spin–orbit energy is Sc +0.000, Co −0.048, Sb −0.063. That splits what two elements cause together equally between them, and would add up to the first part if second order were exact.", "Orbital moments are means over a site's atoms, projected on orthogonalised (Löwdin) atomic orbitals, in second variation, and positive where parallel to the atom's spin.", "The dipolar part is summed over the spin density of the run without spin–orbit coupling. It leaves out each atom's field on itself, taking an atom to be all the points that lie nearest to it.", "In its projected form, r²SCAN sees the spin density only along the direction that is being tested, so a tilt of the spins away from that direction has no exchange field. Symmetry lets the spins cant when they lie along some of these directions. The projected form leaves out the energy of that canting, which can exceed the whole anisotropy, and reverse its sign.", "The finest k-mesh has 1,440 points. The directions' energies are summed on it by tetrahedra, which have no smearing but converge more slowly with the k-mesh. The density, the spin and orbital moments and the elements' shares have a Gaussian smearing of 0.1 eV. The PAW data and the cutoff, of 561 eV, are the defaults of the DFT code.", "The remaining notes are on the crystal's structure and ground state.", "Another structure of this formula, one built by analogy with a form of ScCoP, in space group Pnma, lies 51 meV per atom below the crystal."]}, "run_times": {"this_property": ["r²SCAN single point (18 atoms, 180 k-points, spin-polarised): 62 s on 8 vCPUs (Intel Xeon).", "NumPy and SciPy, dipolar sum over the spin density: 12 s on 8 vCPUs (Intel Xeon).", "r²SCAN single point with force-theorem magnetic anisotropy, continued from the converged state (18 atoms, 180 k-points, 1,440-point k-mesh for the non-self-consistent bands, spin-polarised): 7.0 min on 8 vCPUs (Intel Xeon).", "Together these used 66 vCPU-minutes."]}}